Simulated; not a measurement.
{"formula": "Ca3W3N5", "space_group": "P-1", "property": "Bader charges", "method": {"name": "r²SCAN, with Bader's analysis of the density", "program": "our DFT code", "known_error": "In our tests on over 100 crystals, our DFT code's and VASP's mean charges of an element differed by 0.01 e in the median, and by about 0.3 e at most, in perchlorates, where our DFT code's match a calculation with all the electrons."}, "notes": ["Sites are numbered by element in the order of the structure's list, and are given only where an element's atoms differ by 0.05 e or more.", "A Bader charge is not an oxidation state: in a salt it's usually smaller, and in an alloy it also counts how the atoms share the space.", "Our own script averages the atoms' charges, and gives any maximum of the density on a bond between two like atoms of a non-metal or metalloid to those atoms.", "Electrons between the atoms, as in an electride, count as an atom's unless the density has a maximum there.", "The values leave out spin–orbit coupling."], "values": {"mean_charges_e": {"Ca": 1.44, "W": 1.29, "N": -1.64}, "charges_of_unlike_sites_e": {"Ca1": 1.46, "Ca2": 1.4, "Ca3": 1.45, "W1": 0.74, "W2": 1.46, "W3": 1.67, "N1": -1.63, "N2": -1.67, "N3": -1.62, "N4": -1.61, "N5": -1.64}, "mean_basin_volumes_Å3": {"Ca": 13.0, "W": 15.9, "N": 15.5}}, "structure": {"cell": {"a": 5.674, "b": 8.168, "c": 8.205, "alpha": 109.64, "beta": 102.81, "gamma": 103.75}, "sites": [["Ca", "2i", 0.1488, 0.3729, 0.3886], ["Ca", "2i", 0.1732, 0.1762, 0.7095], ["Ca", "2i", 0.2634, 0.9387, 0.1154], ["W", "2i", 0.243, 0.5582, 0.129], ["W", "2i", 0.3899, 0.8077, 0.4634], ["W", "2i", 0.4511, 0.6366, 0.8536], ["N", "2i", 0.1029, 0.6019, 0.898], ["N", "2i", 0.2495, 0.0067, 0.4331], ["N", "2i", 0.3113, 0.7201, 0.6383], ["N", "2i", 0.2852, 0.1468, 0.9911], ["N", "2i", 0.4631, 0.4137, 0.6521]], "relaxed_in": "r²SCAN", "starting_structure": "a calculated one from the Materials Project"}, "ground_state": {"method": "r²SCAN", "program": "our DFT code", "energy_above_hull_meV_per_atom": 321, "magnetic_order": "none"}, "run_times": {"this_property": ["Our DFT code, r²SCAN single point with Bader charges (22 atoms, 324 k-points): 38 s on 16 vCPUs (AMD EPYC)."]}}